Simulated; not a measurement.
{"property": "segregation of a dopant, solute or vacancy to a planar fault", "host": "Rh", "host_structure": "fcc", "fault": "coherent twin boundary on (1 1 1)", "guest": "As on a site of Rh", "series": ["Guests on sites of Rh at the coherent twin boundary on (1 1 1) in fcc Rh"], "definition": "A segregation energy is that of the cell with the guest at a site, less that with it at the reference, 8.8 Å from the fault's middle. A negative one means that the fault binds the guest.", "method": "r²SCAN, with plane waves and PAW, in a fixed periodic cell of 192 sites, in which the faults lie 18 Å apart and the guest 9.3 Å from its images. The learned potential PET-MAD, which knows no charge, relaxed 15 starts, with the guest or its neighbours pushed off each site. r²SCAN relaxed every atom, from each ideal site, keeping each start's symmetry. The plane waves faded out smoothly about a cutoff of 450 eV, with Gaussian smearing of 0.2 eV, and energies are taken to zero width. It was relaxed on 4×4×1 k-points, and its energy is on 7×7×2. The DFT code's search for lower electronic states ran on each final structure, on the coarser mesh, and included magnetic ones. PBEsol and RPBE repeated the main sites as single points on r²SCAN's structures, at 360 and 360 eV. The structures were scaled by 0.995 for PBEsol and 1.014 for RPBE, which brings the pure host to that functional's own volume. There is no spin–orbit coupling, and no vibration or temperature. Neighbours are listed out to 3.28 Å, or to 1.22 times the nearest one's distance if that is more.", "known_errors": "No segregation energy has been checked directly. The changes that they imply in an intrinsic fault's energy missed their check against four measured alloys of Cu and Ag, with 5 to 10% of solute: all fell, as measured, but the median error was 75% (8 mJ/m²), and the three of Cu fell too far. Wider or longer cells, or denser k-meshes, moved the energies of ten substitutional solutes in nonmagnetic elemental metals by 0.005 eV (5%) on average, and at most by 0.02. Larger cells weren't tried in compounds. A search with three times the starts and no symmetry changed one of 13 cases drawn at random, none of them an interstitial, by over 0.01 eV. That was Ni in TiN, by 0.06, which can leave its site in several directions. A metal's expansion is an estimate, corrected by the finer mesh's stress and a guessed stiffness, and can differ by 0.05 Å from its relaxed structure's.", "segregation_energy_on_the_site_nearest_the_fault's_middle_eV": {"r2SCAN": -0.063, "PBEsol": -0.074, "RPBE": -0.067}, "agreement": "The methods agree on the sign. They span 0.011, or 16% of their mean size.", "sites": [{"height_ang": 0.0, "segregation_energy_eV": {"r2SCAN": -0.063, "PBEsol": -0.074, "RPBE": -0.067}, "r2SCAN": {"without_the_guest": {"stacking": "hexagonal", "neighbours_ang": "6 Rh at 2.688, 6 Rh at 2.693", "bader_charge_e": -0.01}, "neighbours_ang": "12 Rh at 2.691", "move_off_the_site_ang": 0.0, "bader_charge_e": 0.11, "segregation_on_the_coarser_mesh_eV": -0.073}}, {"height_ang": -2.2, "segregation_energy_eV": {"r2SCAN": -0.051, "PBEsol": -0.05, "RPBE": -0.045}, "r2SCAN": {"without_the_guest": {"stacking": "cubic", "neighbours_ang": "3 Rh at 2.682, 6 Rh at 2.688, 3 Rh at 2.693", "bader_charge_e": 0.01}, "neighbours_ang": "9 Rh at 2.685, 3 Rh at 2.699", "move_off_the_site_ang": 0.01, "bader_charge_e": 0.13, "segregation_on_the_coarser_mesh_eV": -0.083}}, {"height_ang": -4.39, "segregation_energy_eV": {"r2SCAN": 0.006}, "r2SCAN": {"without_the_guest": {"stacking": "cubic", "neighbours_ang": "3 Rh at 2.682, 9 Rh at 2.688", "bader_charge_e": 0.0}, "neighbours_ang": "9 Rh at 2.686, 3 Rh at 2.697", "move_off_the_site_ang": 0.0, "bader_charge_e": 0.12, "segregation_on_the_coarser_mesh_eV": -0.006}}, {"height_ang": -6.58, "segregation_energy_eV": {"r2SCAN": -0.003}, "r2SCAN": {"without_the_guest": {"stacking": "cubic", "neighbours_ang": "12 Rh at 2.688", "bader_charge_e": 0.0}, "neighbours_ang": "6 Rh at 2.685, 3 Rh at 2.692, 3 Rh at 2.702", "move_off_the_site_ang": 0.01, "bader_charge_e": 0.11, "segregation_on_the_coarser_mesh_eV": -0.001}}, {"height_ang": -8.78, "role": "the reference", "stands_at_eV": 0.0, "r2SCAN": {"without_the_guest": {"stacking": "cubic", "neighbours_ang": "12 Rh at 2.688", "bader_charge_e": 0.0}, "neighbours_ang": "6 Rh at 2.685, 6 Rh at 2.696", "move_off_the_site_ang": 0.0, "bader_charge_e": 0.12}}], "change_in_the_fault's_energy_for_each_percent_of_those_sites_mJ_per_m2": {"about": "It's an estimate for dilute guests spread at random, with no segregation. One part sums the energies on the 5 atomic planes of Rh nearest the fault, and is uncertain by about 0.6, from the reference alone. The other is from the fault's own stress, as each per cent changes the lattice by +0.023%, taken as alike along all axes.", "r2SCAN": -4.1, "its_parts": {"from_the_sites": -4.0, "from_the_lattice": -0.2}}, "relaxation_volume_at_the_reference_from_the_cell's_pressure_r2SCAN_ang3": 0.9, "clean_fault_r2SCAN": {"energy_mJ_per_m2": 118, "expansion_along_the_normal_ang": 0.0, "volume_for_each_site_ang3": 13.73}, "perfect_crystal_r2SCAN": {"space_group": "Fm-3m (225)", "unstrained_cell_to_which_the_indices_refer": {"a_ang": 3.801, "b_ang": 3.801, "c_ang": 3.801, "alpha": 90.0, "beta": 90.0, "gamma": 90.0}, "bulk_modulus_at_fixed_shape_and_sites_GPa": 281}, "structures_r2SCAN": {"about": "The atoms are those nearest the guest, in Å from it, with z along the fault's normal.", "cell_ang": [[8.063, -4.655, 0.0], [0.0, 9.311, 0.0], [0.0, 0.0, 35.118]], "at_a_height_of_0.0_ang": ["As 0.000 0.000 0.000", "Rh 1.336 2.333 0.000", "Rh 2.689 -0.009 0.000", "Rh -1.352 -2.324 0.000", "Rh 1.352 -2.324 0.000", "Rh -2.689 -0.009 0.000", "Rh -1.336 2.333 0.000", "Rh -1.346 0.777 -2.200", "Rh -1.346 0.777 2.200", "Rh 0.000 -1.554 -2.200", "Rh 0.000 -1.554 2.200", "Rh 1.346 0.777 -2.200", "Rh 1.346 0.777 2.200", "Rh -2.691 -1.554 -2.206", "Rh -2.691 -1.554 2.206", "Rh 2.691 -1.554 -2.206", "Rh 2.691 -1.554 2.206", "Rh 0.000 3.107 -2.206", "Rh 0.000 3.107 2.206", "Rh 4.027 2.325 0.000", "Rh 0.000 -4.649 0.000", "Rh -4.027 2.325 0.000", "Rh -1.343 -0.775 -4.389", "Rh -1.343 -0.775 4.389", "Rh 0.000 1.551 -4.389", "Rh 0.000 1.551 4.389", "Rh 1.343 -0.775 -4.389", "Rh 1.343 -0.775 4.389", "Rh -2.691 3.103 -2.203", "Rh -2.691 3.103 2.203"], "at_the_reference": ["As 0.000 0.000 0.000", "Rh 1.343 2.326 0.000", "Rh 2.685 0.000 0.000", "Rh -1.343 -2.326 0.000", "Rh 1.343 -2.326 0.000", "Rh -2.685 0.000 0.000", "Rh -1.343 2.326 0.000", "Rh 1.346 0.777 -2.203", "Rh -1.346 -0.777 2.203", "Rh 1.346 -0.777 2.203", "Rh 0.000 -1.554 -2.203", "Rh 0.000 1.554 2.203", "Rh -1.346 0.777 -2.203", "Rh 2.689 1.552 2.198", "Rh -2.689 -1.552 -2.198", "Rh 0.000 -3.105 2.198", "Rh 2.689 -1.552 -2.198", "Rh -2.689 1.552 2.198", "Rh 0.000 3.105 -2.198", "Rh 4.032 2.328 0.000", "Rh 0.000 4.655 0.000", "Rh 4.032 -2.328 0.000", "Rh 2.693 -3.104 2.196", "Rh 1.342 -3.884 -2.196", "Rh -1.342 3.884 2.196", "Rh -2.693 3.104 -2.196", "Rh 1.343 0.775 4.397", "Rh -1.343 -0.775 -4.397", "Rh 0.000 -1.550 4.397", "Rh 1.343 -0.775 -4.397"]}, "run_times": ["r²SCAN relaxation of the perfect crystal, in the DFT code (1 atoms): 13 s on 8 vCPUs (AMD EPYC).", "r²SCAN relaxation of a fault, with single points of it and of the perfect crystal, in the DFT code (16 atoms): 461 s on 16 vCPUs (AMD EPYC).", "a search of a guest's sites and forms on the learned potential PET-MAD (192 atoms): 64 s on 16 vCPUs (Intel Xeon).", "r²SCAN runs of the wide cell without a guest, in the DFT code, 2 runs (192 atoms): 315 to 958 s each on 16 vCPUs (AMD EPYC, Intel Xeon).", "r²SCAN relaxation and single point of a guest at one site, in the DFT code, 5 runs (192 atoms): 2,180 to 2,435 s each on 32 vCPUs (AMD EPYC, Intel Xeon).", "PBEsol search for the perfect crystal's volume, in the DFT code (1 atoms): 7 s on 8 vCPUs (AMD EPYC).", "PBEsol single points on r²SCAN's structures, in the DFT code, 3 runs (192 atoms): 1,188 to 4,451 s each on 16 vCPUs (AMD EPYC 9755, Intel Xeon).", "RPBE search for the perfect crystal's volume, in the DFT code (1 atoms): 8 s on 8 vCPUs (AMD EPYC).", "RPBE single points on r²SCAN's structures, in the DFT code, 3 runs (192 atoms): 711 to 2,970 s each on 16 vCPUs (AMD EPYC 9755, AMD EPYC 9R45, Intel Xeon 6975P-C)."]}